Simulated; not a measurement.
{"formula": "Zr2AsPS2", "space_group": "Imm2", "property": "core-level shift in X-ray photoemission", "of": {"line": "Zr 3d", "reference": "zirconium, in space group 194"}, "method": {"name": "r²SCAN without spin–orbit coupling, with a core electron lifted to the Fermi level on one atom in a supercell of 48 atoms, and the valence electrons relaxed (ΔSCF). Our own script subtracts the reference crystal's result", "program": "VASP 6.6.1", "known_error": "In our tests on 43 lines of metals it missed the measured shifts by 0.3 eV on average, and Pd's and Pt's in intermetallics were about 0.6 too high."}, "notes": ["A positive shift is a higher binding energy than the reference's. The initial-state part is from the level's depth in the ground state, and the screening part is positive where the hole is screened less well than in the reference. Satellites, vibrations and surfaces are left out.", "The level's depth is from the crystal's own cell, and the screening part from two runs of the supercell with the same settings, with the hole and without. There the hole's atom is a species of its own, and the others may have softer PAW files.", "The reference was calculated at its measured structure."], "values": {"binding_energy_from_the_fermi_level_eV": 179.72, "binding_energy_shift_eV": 0.92, "initial_state_part_eV": 0.56, "screening_part_eV": 0.36, "counted_from": "the Fermi level", "reference_counted_from": "the Fermi level"}, "structure": {"cell": {"a": 3.608, "b": 12.44, "c": 5.01}, "sites": [["Zr", "4d", 0, 0.3637, 0], ["As", "2a", 0, 0, 0.2185], ["P", "2a", 0, 0, 0.7526], ["S", "4d", 0, 0.2874, 0.5009]], "relaxed_in": "r²SCAN", "starting_structure": "a calculated one from the Open Quantum Materials Database"}, "ground_state": {"method": "r²SCAN", "program": "our DFT code", "energy_above_hull_meV_per_atom": 1, "magnetic_order": "none"}, "run_times": {"this_property": ["VASP, r²SCAN ground state with its core levels, 2 runs: 45 s (2 atoms, 5,733 k-points) and 62 s (6 atoms, 800 k-points) on 16 vCPUs (AMD EPYC).", "VASP, r²SCAN ΔSCF core-level binding energy from a ground state and a core-hole run, 2 runs: 9.2 min (36 atoms, 48 k-points) and 14 min (48 atoms, 32 k-points) on 16 vCPUs (AMD EPYC).", "Together these used 6.5 vCPU-hours.", "Its runs, timed or not, include those on its reference."]}}